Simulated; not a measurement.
{"formula": "Y6NiCu2", "space_group": "Immm", "property": "electric field gradients and quadrupole couplings", "method": {"name": "r²SCAN", "program": "our DFT code", "known_error": "In our tests on 74 crystals, none a known magnet or with a U, 83 quadrupole couplings lay typically 10% from the measured ones, but small ones can be far off, and in four salts with nearly degenerate d orbitals Fe's Mössbauer splittings were mostly 1.6 to 3 times too large."}, "notes": ["The gradients are for atoms at rest. Vzz is the tensor's principal value of largest size. A coupling is the size of eQVzz/h, for the isotope's tabulated quadrupole moment Q (Stone, IAEA, INDC(NDS)-0833, 2021). A site's number counts its element's sites in the structure's order.", "The gradients are those of the magnetic state, whose order, uneven filling of the orbitals or slight distortion can give a site a gradient or an asymmetry that the structure's symmetry forbids. Where it makes a site's atoms differ, the largest is given. An NQR line leaves out the hyperfine field of that order, which would split it.", "The remaining notes are on the crystal's structure and ground state.", "r²SCAN can give a metal moments that are too large, or that the real one lacks, and can choose the wrong order."], "caution": "Some of these results are doubtful; see the notes after them.", "values": {"sites": {"Y1": {"Vzz_1e21_V_per_m2": 3.67, "asymmetry": 0.14}, "Y2": {"Vzz_1e21_V_per_m2": -5.59, "asymmetry": 0.21}, "Y3": {"Vzz_1e21_V_per_m2": -4.86, "asymmetry": 0.86}, "Ni1": {"Vzz_1e21_V_per_m2": 1.35, "asymmetry": 0.37, "isotope": "61Ni", "quadrupole_coupling_size_MHz": 5.3, "highest_NQR_line_MHz": 2.71}, "Ni2": {"Vzz_1e21_V_per_m2": -4.69, "asymmetry": 0.3, "isotope": "61Ni", "quadrupole_coupling_size_MHz": 18.4, "highest_NQR_line_MHz": 9.32}, "Cu1": {"Vzz_1e21_V_per_m2": -3.1, "asymmetry": 0.7, "Vzz_axis": "along c", "isotope": "63Cu", "quadrupole_coupling_size_MHz": 16.5, "highest_NQR_line_MHz": 8.89}, "Cu2": {"Vzz_1e21_V_per_m2": -2.65, "asymmetry": 0.68, "Vzz_axis": "along a", "isotope": "63Cu", "quadrupole_coupling_size_MHz": 14.1, "highest_NQR_line_MHz": 7.57}}}, "structure": {"cell": {"a": 9.638, "b": 9.557, "c": 9.633}, "sites": [["Y", "8l", 0, 0.3282, 0.3012], ["Y", "8m", 0.1735, 0, 0.2568], ["Y", "8n", 0.1815, 0.2605, 0], ["Ni", "2a", 0, 0, 0], ["Ni", "2d", 0.5, 0, 0.5], ["Cu", "4e", 0.3483, 0, 0], ["Cu", "4h", 0, 0.1184, 0.5]], "relaxed_in": "r²SCAN", "starting_structure": "a calculated one from the Alexandria database"}, "ground_state": {"method": "r²SCAN", "program": "our DFT code", "energy_above_hull_meV_per_atom": 68, "magnetic_order": "ferromagnetic"}, "notes_on_the_results": {"notes": ["By Löwdin's projections, Cu1's d orbitals hold 9.68 electrons, and dxy + dx²−y² − (dxz + dyz)/2 − dz² is +0.02, with z along the axis of Vzz; Cu2's d orbitals hold 9.69 electrons, and dxy + dx²−y² − (dxz + dyz)/2 − dz² is −0.02, with z along the axis of Vzz. These counts move charge from anions to cations, so they compare only between sites with like neighbours, and to about 0.03 electron. A positive imbalance makes Vzz more positive, but uneven p orbitals, which aren't counted, often outweigh it.", "The gradient at Ni1 and Ni2 is less sure than the known error says. In our repeats of gradients over 0.3 × 10²¹ V/m² that passed our other checks, our DFT code's and VASP's sizes differed by over a quarter at 17 of 48 sites of Ni and 12 of 44 of Ir, against 4% of all others.", "At Y1, Y2, Y3, Ni1 and Ni2, a coarser mesh of k-points may change the gradient by up to a quarter, or by 0.04 × 10²¹ V/m² where it is small.", "Where the asymmetry is near 1, Vzz's sign and axis say little."]}, "run_times": {"this_property": ["Our DFT code, r²SCAN single point with electric field gradients, 2 runs (18 atoms, spin-polarised): 1.8 min (192 k-points) and 2.2 min (500 k-points) on 16 vCPUs.", "Our DFT code, r²SCAN single point (18 atoms, 192 k-points, spin-polarised): 2.8 min on 16 vCPUs (Intel Xeon).", "Together these used 1.8 vCPU-hours."]}}